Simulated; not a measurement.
{"fragment": "CH3N(CH2)CH3", "formula": "C3H8N", "face": "δ-Ni₂Si(100)", "about": "Part of a network of reactions for the thermal atomic layer deposition of Ni2Si on itself. The slab was cut from the crystal at rev-vdW-DF2's lattice (a = 5.016, b = 3.715, c = 7.040 Å), and is 6.9 Å thick, with its lowest 44% of atoms held and Ni outermost. In rev-vdW-DF2 it had the lowest surface energy, by only 1 to 3%, of 57 endings of 9 low-index faces that aren't polar, each in its smallest cell, at chemical potentials midway between those of the film's equilibria with its two neighbouring solids. In rev-vdW-DF2's tests of this slab with Cl, CO and an adatom, a finer k-mesh than the energies' moved an energy of adsorption by up to 0.007 eV (0.5%), a wider cell (where the site was the same) by 0.009 eV (0.7%), and more held layers by 0.07 eV (5.0%), where the percentages are of those energies' mean size. The film is taken to be this form of the crystal, though it may grow in another, or be amorphous.", "method": "Plane-wave PAW DFT. rev-vdW-DF2 made the structures and vibrations, from starts that learned potentials proposed, and r²SCAN+rVV10, optB88-vdW and RPBE are single points on those structures. optB88-vdW is close kin to rev-vdW-DF2, so their agreement shows little, and RPBE has no dispersion, so it binds large fragments too weakly. A star marks what is adsorbed. Each fragment is alone in its cell on a clean face, where a film that grows is crowded and rough. Energies are electronic, with no zero-point energy unless they say so. The slab is Ni48Si24, with its lowest 32 atoms held, in a cell of 1.05 nm² by 25 Å, with a dipole correction. Its k-mesh is 2×2 shifted for structures and 3×3 for energies, which are extrapolated from a Gaussian smearing of 0.2 eV. Each energy had a search for lower electronic states. rev-vdW-DF2's also tested for a magnet, and the other methods have spin only where it found one. Free molecules and solids were relaxed in rev-vdW-DF2 too, in cells and meshes of their own, and each method has one cutoff for them and the slab. Atoms count as bonded within 1.22 times the sum of their covalent radii plus 0.1 Å, and hollows of different stacking aren't told apart. Wavenumbers are with the slab held still, so by the reduced mass the stretch of a bond to one of its atoms is too low, by up to about half where that atom is much the lighter.", "search": "The learned potential PET-MAD relaxed 112 starts, which were made by docking it at random sites. It then tried 64 changes to the lowest. Another learned potential relaxed 144 more starts. DFT relaxed 5 of the proposed structures.", "known_errors": ["Against 9 binding energies of H, O and small molecules on Ru, Rh and Ir, derived from measurements, the mean absolute error was 0.33 eV (29% of the mean size) in rev-vdW-DF2, 0.49 (43%) in r²SCAN+rVV10, 0.33 (29%) in optB88-vdW and 0.29 (25%) in RPBE. In rev-vdW-DF2, all of them were too strong. RPBE's error is mostly that of NH₃ and two alkanes, which it binds too weakly or not at all. In rev-vdW-DF2, 7 differences between them of over 0.2 eV (0.61 on average) were 25% off, and 100% had the right sign. So rev-vdW-DF2 missed our pass mark (0.2 eV and 25%, with differences under 50% off and 85% right in sign). Trends between faces are barely tested. No measured case had a halogen, a precursor or a large ligand, or was on Mo or a compound.", "A random 75 early fragments were searched again, about three times as hard and from another seed. In rev-vdW-DF2 that found a state over 0.1 eV lower (3% of a mean formation energy) in 6 of them, by at most 0.8 eV. The larger ones among them had had about 50 to 65 starts on PET-MAD, where later ones have 112."], "formation_energy_eV": {"reaction": "3 CH4(g) + NH3(g) → CH3N(CH2)CH3* + 3.5 H2(g)", "rev-vdW-DF2": 1.88, "r²SCAN+rVV10": 2.1, "optB88-vdW": 1.86, "RPBE": 3.37, "range": "1.51 eV, 66% of their mean size (0.24 eV without RPBE)", "signs": "agree"}, "in_rev-vdW-DF2": {"bonded": "C to 1 Ni; N to 1 Ni", "bonds_to_the_slab_Å": {"C1–Ni(s)": [2.0], "N4–Ni(s)": [1.98]}, "own_bonds_Å": {"C1–N4": 1.48, "N4–C5": 1.48, "N4–C9": 1.48}, "bader_charge_e": -0.06, "bader_charges_e": {"C1": 0.11, "N4": -0.95, "C5": 0.3, "C9": 0.3}, "work_function_eV": {"clean": 4.95, "with_it": 3.98}, "d_band_centre_of_the_bonded_atoms_when_clean_eV": -1.48, "largest_move_of_a_slab_atom_Å": 0.38, "wavenumbers_cm-1": "51 79 84 190 197 272 290 361 426 434 538 614 782 950 993 1049 1066 1081 1152 1228 1249 1382 1392 1416 1418 1426 1439 1441 2894 2899 2948 2975 2976 3025 3029 3031", "poses_and_their_eV_above_it_on_the_structures_mesh": [["C to 1 Ni; N to 1 Ni", 0.0], ["C to 1 Si; N to 1 Ni", 0.04], ["C to 1 Ni; N to 1 Ni", 0.11]], "structure_Å": "C1 0.00 0.00 1.63; H2 -0.32 0.98 2.01; H3 0.99 -0.27 2.01; N4 -0.99 -1.04 1.98; C5 -2.16 -0.51 2.71; H6 -2.58 0.34 2.15; H7 -2.92 -1.30 2.79; H8 -1.85 -0.17 3.72; C9 -0.40 -2.18 2.71; H10 -0.08 -1.85 3.72; H11 -1.14 -2.98 2.80; H12 0.47 -2.56 2.16; Ni(s) 0.32 0.33 -0.32; Ni(s) -1.37 -1.45 0.08"}, "run_times": ["a search for a fragment's poses with the learned potential PET-MAD (84 atoms): 793 s on 16 vCPUs (Intel Xeon).", "relaxations with a learned potential, and not DFT (84 atoms): 16 s on one shared H100.", "rev-vdW-DF2 relaxation of a slab, 6 runs (72 to 84 atoms): 23 to 195 s each on 16 vCPUs (AMD EPYC).", "rev-vdW-DF2 single point on a slab, with a search for lower electronic states, 4 runs (72 to 84 atoms): 17 to 696 s each on 16 vCPUs (AMD EPYC, Intel Xeon).", "r²SCAN+rVV10 single point on a slab, with a search for lower electronic states, 2 runs (72 to 84 atoms): 100 to 172 s each on 16 vCPUs (AMD EPYC).", "optB88-vdW single point on a slab, with a search for lower electronic states, 2 runs (72 to 84 atoms): 37 to 48 s each on 16 vCPUs (AMD EPYC, Intel Xeon).", "RPBE single point on a slab, with a search for lower electronic states, 2 runs (72 to 84 atoms): 30 to 38 s each on 16 vCPUs (AMD EPYC).", "rev-vdW-DF2 force constants of an adsorbate by finite differences in the DFT code, 2 runs (84 atoms): 548 to 1,784 s each on 16 vCPUs (AMD EPYC, Intel Xeon)."]}